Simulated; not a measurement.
{"formula": "Ca3Pt2Sb3", "space_group": "Cmcm", "property": "optical response and colour of a metal", "method": {"name": "r²SCAN", "program": "dft", "known_error": "In our tests on 21 metals, its reflectance near 633 nm missed the measured one by 4 percentage points in the median, but by 19 to 28 in copper, TiN and AuAl₂, and in an earlier test by 38 in VN."}, "notes": ["The spectrum is that of independent particles, without local fields or spin–orbit coupling. The free electrons' damping isn't calculated, but taken as 0.1 eV. The transitions between bands are smeared by 0.1 eV, and their lifetimes, which would smooth peaks and dips, are left out.", "A reflectance is a flat surface's at normal incidence, and the colour is that of its mirror reflection in daylight. They and ε are means over polarisations. The film is free-standing and has that mean ε, and the sunlight is AM1.5G. The sphere is far smaller than the wavelength, and a value for a range is a mean over photon energy. The dip is the lowest clear local minimum from 390 to 750 nm, and its place is only rough.", "The lowest plasmon is taken as the first energy at which ε₁ rises through zero with an ε₂ under 2, or under 5 if that zero is sharp. The strongest peak of energy loss can lie far higher. Over 8 eV ε₁ often grazes zero, so the plasmon can be many eV wide, and another zero could have counted. Its energy hasn't been tested against measurement."], "values": {"unscreened_plasma_energy_of_free_electrons_eV": 2.83, "least_unscreened_plasma_energy_over_polarisations_eV": 2.41, "polarisation_of_plasmon_and_onset": "along a", "lowest_plasmon_eV": 13.49, "interband_onset_eV": null, "reflectance_percent": {"450 nm": 47, "550 nm": 41, "633 nm": 45, "650 nm": 45}, "permittivity_at_633_nm": {"ε1": 7.4, "ε2": 16}, "dip_in_reflectance": {"wavelength_nm": 550, "reflectance_percent": 41}, "interband_ε2": {"0.5 eV": 17, "0.75 eV": 14, "1 eV": 14, "1.25 eV": 13, "1.5 eV": 13, "2 eV": 15, "3 eV": 11, "5 eV": 7.4}, "colour_CIELAB": {"L*": 71, "a*": 4, "b*": -5, "C*": 6}, "sunlight_absorbed_by_an_opaque_piece_percent": 56, "daylight_through_a_10_nm_film_percent": 31, "width_of_hyperbolic_range_eV": 0.0, "absorption_of_a_small_sphere_in_water_um2_per_um3": {"400 to 700 nm": 14, "700 to 1350 nm": 5.9}, "mean_interband_ε2_from_800_to_2500_nm": 14}, "structure": {"cell": {"a": 4.615, "b": 11.014, "c": 15.298}, "sites": [["Ca", "4c", 0, 0.1343, 0.25], ["Ca", "8f", 0, 0.4126, 0.1111], ["Pt", "8f", 0, 0.3035, 0.6027], ["Sb", "4c", 0, 0.8362, 0.25], ["Sb", "8f", 0, 0.1269, 0.0338]], "relaxed_in": "r²SCAN", "starting_structure": "a calculated one from the Alexandria database"}, "ground_state": {"method": "r²SCAN", "program": "dft", "energy_above_hull_meV_per_atom": 25, "magnetic_order": "none"}, "notes_on_the_results": {"notes": ["The free electrons' plasma energy is 2.83 eV (3.5 along a, 2.4 along b and 2.4 along c). The plasmon is given for light polarised along a, where the crystal conducts best. That polarisation's ε₁ first rises through zero at 0.86 eV, but with an ε₂ of 11 that is too damped to count as a plasmon. The lowest zero that is sharp, or has little loss, is the plasmon at 13.49 eV.", "Up to 8 eV, the mean ε₂ of the transitions between bands has local peaks of 15 at 1.9 eV and 17 at 2.6 eV. For light polarised along a, the ε₂ of the transitions between bands is already over 1 at 0.3 eV, the lowest energy that is looked at, so no onset is given. A clear window, in which it stays under 1 just above the plasmon, is looked for only where the plasmon lies under 5 eV.", "At 633 nm, depending on the polarisation, it reflects 42% along a, 48% along b and 45% along c, a contrast of 6 points.", "The absorption of a small sphere of it in water has no strong, clear peak between 0.5 and 5 eV, but rises to 58 μm² per μm³ by 5 eV. The sphere's plasmon needs ε₁ near −3.5 and a small ε₂.", "From 4.65 eV to 5.65 eV, ε₁ is negative for one polarisation and positive for another, and that is the widest of several such stretches. But to count as hyperbolic it has to be larger in size than ε₂ in both, and no such range is 0.05 eV wide. Within that stretch it comes nearest at 4.96 eV, where ε is 0.03 + 8.3i along a, 0.70 + 7.5i along b and −0.29 + 6.9i along c."]}, "run_times": {"this_property": ["r²SCAN single point with independent-particle optics (16 atoms, 160 k-points, 40-point k-mesh for the optics, 270 bands, k·p interpolation between the k-points): 80 s on 16 vCPUs (AMD EPYC)."]}}